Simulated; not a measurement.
{"series": "The Ni–Te system: Hall coefficients", "what_changes": "the structure, and the share of Te where the formulas differ", "about": "These values are gathered from the members' own records, and the series may have further members that aren't given here. A pair of members is compared in the methods that have both. The methods disagree on it if two put it in opposite orders, each by more than any stated margin, and it's otherwise too close to tell if one is within that margin. Signs are counted likewise. A percentage is null where the mean size is within the margin. Agreement between methods doesn't show that they're right.", "quantities": [{"quantity": "the mean weak-field Hall coefficient at 295 K, for equal mean free paths, in 1e-10 m³/C", "methods_and_checks": ["Plane-wave PAW DFT, on perfect crystals at zero pressure, some of which may really be disordered, or stable only at another pressure or temperature. The main method is r²SCAN. Every method takes the main one's 0 K lattice. The transport is semiclassical, and the scattering isn't calculated: all states are assumed to have equal paths. The mean is a third of the Hall tensor's trace, and is negative for electrons. Our Hall coefficients missed their lab check, which was fixed beforehand for equal paths. In 15 nonmagnetic compounds at room temperature, two of them silicides and none an aluminide, the main method's differed from the measured ones by a median 59%, with one sign wrong, and 5 of 14 elements' signs were wrong too. For equal times the compounds' differed by 57%, with no sign wrong. With the phonons' own scattering they differed by 39%, with no sign wrong, in the 14 that gave a value. Most of the measurements are of films or were read off figures, and three doubtful ones were left out. Other studies of three of our worst misses, which we looked for only afterwards, differ from those used by up to tenfold and lie nearer to ours, so these figures may overstate our errors up to twofold."], "members": [{"member": "Ni3Te2 (P2_1/m)", "note": "In HSE06 the program warned of a possible lower state, with a gap or unpaired spins, though true metals can get that warning too. None was searched for. For a field along at least one axis, the Hall coefficient's sign depends on the scattering. In r²SCAN its bands' parts of the mean Hall coefficient for equal paths nearly cancel, so unequal scattering could change even its sign.", "r²SCAN": 1.02, "PBEsol": 0.719, "LAK": 1.1, "HSE06": 1.31, "r²SCAN with spin–orbit coupling": 1.07}, {"member": "NiTe (R-3m)", "note": "Dispersion may matter to its structure, and was left out, so any weakly bound layers or chains may lie too far apart. In HSE06 the program warned of a possible lower state, with a gap or unpaired spins, though true metals can get that warning too. None was searched for.", "r²SCAN": 1.82, "PBEsol": 1.67, "LAK": 2.02, "HSE06": 1.85, "r²SCAN with spin–orbit coupling": 1.87}, {"member": "NiTe2 (P-3m1)", "note": "Dispersion may matter to its structure, and was left out, so any weakly bound layers or chains may lie too far apart. For a field along at least one axis, the Hall coefficient's sign depends on the scattering.", "r²SCAN": -2.67, "PBEsol": -1.48, "LAK": -3.38, "HSE06": -3.93, "r²SCAN with spin–orbit coupling": -2.96}], "agreement": {"margin": 0.05, "all methods": {"on_each_member's_sign": {"agree": 3, "disagree": 0}, "on_each_pair's_order": {"agree": 3, "disagree": 0}}, "PBEsol against r²SCAN": {"on_each_member's_sign": {"agree": 3, "disagree": 0}, "on_each_pair's_order": {"agree": 3, "disagree": 0}, "mean_difference": 0.246, "mean_absolute_difference_as_percent_of_the_mean_size": 29.8, "mean_absolute_difference_in_changes_between_members_as_percent_of_their_mean_size": 33.2}, "LAK against r²SCAN": {"on_each_member's_sign": {"agree": 3, "disagree": 0}, "on_each_pair's_order": {"agree": 3, "disagree": 0}, "mean_difference": -0.143, "mean_absolute_difference_as_percent_of_the_mean_size": 18.0, "mean_absolute_difference_in_changes_between_members_as_percent_of_their_mean_size": 20.3}, "HSE06 against r²SCAN": {"on_each_member's_sign": {"agree": 3, "disagree": 0}, "on_each_pair's_order": {"agree": 3, "disagree": 0}, "mean_difference": -0.313, "mean_absolute_difference_as_percent_of_the_mean_size": 28.7, "mean_absolute_difference_in_changes_between_members_as_percent_of_their_mean_size": 34.5}, "r²SCAN with spin–orbit coupling against r²SCAN": {"on_each_member's_sign": {"agree": 3, "disagree": 0}, "on_each_pair's_order": {"agree": 3, "disagree": 0}, "mean_difference": -0.0633, "mean_absolute_difference_as_percent_of_the_mean_size": 7.1, "mean_absolute_difference_in_changes_between_members_as_percent_of_their_mean_size": 7.6}}}, {"quantity": "the mean weak-field Hall coefficient at 295 K, for equal relaxation times, in 1e-10 m³/C", "methods_and_checks": ["Plane-wave PAW DFT, on perfect crystals at zero pressure, some of which may really be disordered, or stable only at another pressure or temperature. The main method is r²SCAN. Every method takes the main one's 0 K lattice. The transport is semiclassical, and the scattering isn't calculated: all states are assumed to have equal times. The mean is a third of the Hall tensor's trace, and is negative for electrons. Our Hall coefficients missed their lab check, which was fixed beforehand for equal paths. In 15 nonmagnetic compounds at room temperature, two of them silicides and none an aluminide, the main method's differed from the measured ones by a median 59%, with one sign wrong, and 5 of 14 elements' signs were wrong too. For equal times the compounds' differed by 57%, with no sign wrong. With the phonons' own scattering they differed by 39%, with no sign wrong, in the 14 that gave a value. Most of the measurements are of films or were read off figures, and three doubtful ones were left out. Other studies of three of our worst misses, which we looked for only afterwards, differ from those used by up to tenfold and lie nearer to ours, so these figures may overstate our errors up to twofold."], "members": [{"member": "Ni3Te2 (P2_1/m)", "note": "In HSE06 the program warned of a possible lower state, with a gap or unpaired spins, though true metals can get that warning too. None was searched for. For a field along at least one axis, the Hall coefficient's sign depends on the scattering. In r²SCAN its bands' parts of the mean Hall coefficient for equal paths nearly cancel, so unequal scattering could change even its sign.", "r²SCAN": 1.97, "PBEsol": 1.9, "LAK": 1.88, "HSE06": 1.3, "r²SCAN with spin–orbit coupling": 1.84}, {"member": "NiTe (R-3m)", "note": "Dispersion may matter to its structure, and was left out, so any weakly bound layers or chains may lie too far apart. In HSE06 the program warned of a possible lower state, with a gap or unpaired spins, though true metals can get that warning too. None was searched for.", "r²SCAN": 1.93, "PBEsol": 1.86, "LAK": 1.95, "HSE06": 1.74, "r²SCAN with spin–orbit coupling": 2.04}, {"member": "NiTe2 (P-3m1)", "note": "Dispersion may matter to its structure, and was left out, so any weakly bound layers or chains may lie too far apart. For a field along at least one axis, the Hall coefficient's sign depends on the scattering.", "r²SCAN": -1.43, "PBEsol": -0.611, "LAK": -1.71, "HSE06": -2.17, "r²SCAN with spin–orbit coupling": -0.891}], "agreement": {"margin": 0.05, "all methods": {"on_each_member's_sign": {"agree": 3, "disagree": 0}, "on_each_pair's_order": {"agree": 2, "disagree": 0, "too_close_to_tell": 1}}, "PBEsol against r²SCAN": {"on_each_member's_sign": {"agree": 3, "disagree": 0}, "on_each_pair's_order": {"agree": 2, "disagree": 0, "too_close_to_tell": 1}, "mean_difference": 0.226, "mean_absolute_difference_as_percent_of_the_mean_size": 18.0, "mean_absolute_difference_in_changes_between_members_as_percent_of_their_mean_size": 26.1}, "LAK against r²SCAN": {"on_each_member's_sign": {"agree": 3, "disagree": 0}, "on_each_pair's_order": {"agree": 2, "disagree": 0, "too_close_to_tell": 1}, "mean_difference": -0.117, "mean_absolute_difference_as_percent_of_the_mean_size": 7.3, "mean_absolute_difference_in_changes_between_members_as_percent_of_their_mean_size": 8.8}, "HSE06 against r²SCAN": {"on_each_member's_sign": {"agree": 3, "disagree": 0}, "on_each_pair's_order": {"agree": 2, "disagree": 0, "too_close_to_tell": 1}, "mean_difference": -0.533, "mean_absolute_difference_as_percent_of_the_mean_size": 30.0, "mean_absolute_difference_in_changes_between_members_as_percent_of_their_mean_size": 16.2}, "r²SCAN with spin–orbit coupling against r²SCAN": {"on_each_member's_sign": {"agree": 3, "disagree": 0}, "on_each_pair's_order": {"agree": 2, "disagree": 0, "too_close_to_tell": 1}, "mean_difference": 0.173, "mean_absolute_difference_as_percent_of_the_mean_size": 14.6, "mean_absolute_difference_in_changes_between_members_as_percent_of_their_mean_size": 19.7}}}, {"quantity": "the transverse magnetoresistance at 295 K, in 10 T and for a path of 10 nm, in %", "methods_and_checks": ["Plane-wave PAW DFT, on perfect crystals at zero pressure, some of which may really be disordered, or stable only at another pressure or temperature. The main method is r²SCAN. Every method takes the main one's 0 K lattice. The transport is semiclassical, and the scattering isn't calculated: all states are assumed to have equal paths. It's a mean over three axes at right angles, and has no lab check."], "members": [{"member": "Ni3Te2 (P2_1/m)", "note": "In HSE06 the program warned of a possible lower state, with a gap or unpaired spins, though true metals can get that warning too. None was searched for.", "r²SCAN": 2.4, "PBEsol": 2.6, "LAK": 2.3, "HSE06": 2.2, "r²SCAN with spin–orbit coupling": 2.1}, {"member": "NiTe (R-3m)", "note": "Dispersion may matter to its structure, and was left out, so any weakly bound layers or chains may lie too far apart. In HSE06 the program warned of a possible lower state, with a gap or unpaired spins, though true metals can get that warning too. None was searched for.", "r²SCAN": 0.57, "PBEsol": 0.57, "LAK": 0.58, "HSE06": 0.59, "r²SCAN with spin–orbit coupling": 0.49}, {"member": "NiTe2 (P-3m1)", "note": "Dispersion may matter to its structure, and was left out, so any weakly bound layers or chains may lie too far apart.", "r²SCAN": 1.8, "PBEsol": 1.9, "LAK": 1.8, "HSE06": 1.8, "r²SCAN with spin–orbit coupling": 1.2}], "agreement": {"margin": 0.01, "all methods": {"on_each_member's_sign": {"agree": 3, "disagree": 0}, "on_each_pair's_order": {"agree": 3, "disagree": 0}}, "PBEsol against r²SCAN": {"on_each_member's_sign": {"agree": 3, "disagree": 0}, "on_each_pair's_order": {"agree": 3, "disagree": 0}, "mean_difference": 0.1, "mean_absolute_difference_as_percent_of_the_mean_size": 6.3, "mean_absolute_difference_in_changes_between_members_as_percent_of_their_mean_size": 10.9}, "LAK against r²SCAN": {"on_each_member's_sign": {"agree": 3, "disagree": 0}, "on_each_pair's_order": {"agree": 3, "disagree": 0}, "mean_difference": -0.03, "mean_absolute_difference_as_percent_of_the_mean_size": 2.3, "mean_absolute_difference_in_changes_between_members_as_percent_of_their_mean_size": 6.0}, "HSE06 against r²SCAN": {"on_each_member's_sign": {"agree": 3, "disagree": 0}, "on_each_pair's_order": {"agree": 3, "disagree": 0}, "mean_difference": -0.06, "mean_absolute_difference_as_percent_of_the_mean_size": 4.6, "mean_absolute_difference_in_changes_between_members_as_percent_of_their_mean_size": 12.0}, "r²SCAN with spin–orbit coupling against r²SCAN": {"on_each_member's_sign": {"agree": 3, "disagree": 0}, "on_each_pair's_order": {"agree": 3, "disagree": 0}, "mean_difference": -0.327, "mean_absolute_difference_as_percent_of_the_mean_size": 20.5, "mean_absolute_difference_in_changes_between_members_as_percent_of_their_mean_size": 28.4}}}, {"quantity": "the mean weak-field Hall coefficient at 295 K, for the phonons' own scattering, in 1e-10 m³/C", "methods_and_checks": ["Plane-wave PAW DFT, on perfect crystals at zero pressure, some of which may really be disordered, or stable only at another pressure or temperature. The main method is r²SCAN. The linearised Boltzmann equation was solved at 295 K, at each functional's own 0 K lattice and without spin–orbit coupling, with harmonic phonons and their couplings from density-functional perturbation theory. It leaves out thermal expansion, anharmonicity, defects and all other scattering. The mean is a third of the Hall tensor's trace, and is negative for electrons. Our Hall coefficients missed their lab check, which was fixed beforehand for equal paths. In 15 nonmagnetic compounds at room temperature, two of them silicides and none an aluminide, the main method's differed from the measured ones by a median 59%, with one sign wrong, and 5 of 14 elements' signs were wrong too. For equal times the compounds' differed by 57%, with no sign wrong. With the phonons' own scattering they differed by 39%, with no sign wrong, in the 14 that gave a value. Most of the measurements are of films or were read off figures, and three doubtful ones were left out. Other studies of three of our worst misses, which we looked for only afterwards, differ from those used by up to tenfold and lie nearer to ours, so these figures may overstate our errors up to twofold."], "members": [{"member": "NiTe (R-3m)", "note": "Dispersion may matter to its structure, and was left out, so any weakly bound layers or chains may lie too far apart. In HSE06 the program warned of a possible lower state, with a gap or unpaired spins, though true metals can get that warning too. None was searched for.", "r²SCAN": 2.33, "PBEsol": 2.12, "RPBE": 2.97}, {"member": "NiTe2 (P-3m1)", "note": "Dispersion may matter to its structure, and was left out, so any weakly bound layers or chains may lie too far apart. In PBEsol the program puts the Hall tensor's numerical error at over 5%.", "r²SCAN": -1.63, "PBEsol": -0.106, "RPBE": -1.39}], "agreement": {"margin": 0.05, "all methods": {"on_each_member's_sign": {"agree": 2, "disagree": 0}, "on_each_pair's_order": {"agree": 1, "disagree": 0}}, "PBEsol against r²SCAN": {"on_each_member's_sign": {"agree": 2, "disagree": 0}, "on_each_pair's_order": {"agree": 1, "disagree": 0}, "mean_difference": 0.657, "mean_absolute_difference_as_percent_of_the_mean_size": 43.8, "mean_absolute_difference_in_changes_between_members_as_percent_of_their_mean_size": 43.8}, "RPBE against r²SCAN": {"on_each_member's_sign": {"agree": 2, "disagree": 0}, "on_each_pair's_order": {"agree": 1, "disagree": 0}, "mean_difference": 0.44, "mean_absolute_difference_as_percent_of_the_mean_size": 22.2, "mean_absolute_difference_in_changes_between_members_as_percent_of_their_mean_size": 10.1}}}]}